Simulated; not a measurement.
{"formula": "BaLa2In2S7", "space_group": "Pbam", "property": "the gap in a hybrid made for molecules, with unscreened exchange at long range", "method": {"name": "a long-range corrected hybrid, starting from the crystal as relaxed in r²SCAN", "program": "dft", "settings": {"hybrid": "LC-wPBE"}, "run_in": "LC-ωPBE", "as_run": ["The DFT code calculated the crystal as relaxed in r²SCAN, with no atom moved, in LC-ωPBE, which has no exact exchange at short range and 100% at long range, on PBE."], "in_general": "CAM-B3LYP (Yanai et al., 2004) and LC-ωPBE (Vydrov and Scuseria, 2006) lack a crystal's screening. Spin–orbit coupling and zero-point motion are left out. Allowing for those, in our tests CAM-B3LYP's gaps were 1 to 3 eV too wide in semiconductors and main-group oxides, and LC-ωPBE's 4 to 5, reaching 5 and 7 with partly filled d shells. CAM-B3LYP was within about 1 eV in alkali halides and alkaline-earth fluorides. The DFT code gives the levels and the moments. Our own scripts find the band edges, taking levels between the k-mesh's points from a like hybrid of shorter range."}, "notes": ["The DFT code calculated the crystal as relaxed in r²SCAN, with no atom moved, in LC-ωPBE, which has no exact exchange at short range and 100% at long range, on PBE."], "structure": {"cell": {"a": 11.678, "b": 12.505, "c": 4.09}, "sites": [["Ba", "2a", 0, 0, 0], ["La", "4g", 0.1195, 0.3551, 0], ["In", "4h", 0.2087, 0.6212, 0.5], ["S", "2d", 0, 0.5, 0.5], ["S", "4g", 0.1402, 0.7141, 0], ["S", "4h", 0.0861, 0.1944, 0.5], ["S", "4h", 0.2136, 0.9373, 0.5]], "relaxed_in": "r²SCAN", "starting_structure": "a calculated one from the Open Quantum Materials Database"}, "values": {"band_gap_by_LC-ωPBE_in_eV": 6.96}, "notes_on_the_results": {"notes": ["Band gap (LC-ωPBE): 6.96 eV, direct, at Γ. r²SCAN's own gap is 1.77 eV, and direct."]}, "run_times": {"this_calculation": ["LC-ωPBE single point (24 atoms, 24 k-points): 8.1 min on 32 vCPUs (Intel Xeon).", "The DFT code, double-range-separated hybrid single point with band energies (24 atoms, 24 k-points, bands at 4 k-points): 4.4 min on 32 vCPUs (AMD EPYC).", "Together these used 6.6 vCPU-hours."]}}